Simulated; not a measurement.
{"formula": "KYF4", "space_group": "P3_1", "property": "elastic stiffness", "method": {"name": "r²SCAN, from the stresses under strains of about 1% with the atoms relaxed, at 0 K", "program": "dft", "known_error": "In our tests of r²SCAN on semiconductors and insulators without moments, the bulk modulus was typically 6% from the measured one (167 crystals), and the shear modulus 4%, mostly too high (57)."}, "notes": ["The constants are the independent ones, in Voigt's notation, with x along a and y in the plane of a and b.", "The first three moduli are a polycrystal's, as Hill's means of Reuss's and Voigt's bounds, and they give the sound speeds and the Debye temperature. The hydrostatic bulk modulus is a single crystal's, in the limit of zero pressure. The minimum conductivity is Cahill's estimate of what vibrations alone would carry in the same solid fully disordered, at high temperature, and isn't the crystal's.", "An elastically stable crystal can still have unstable vibrations.", "The remaining notes are on the crystal's structure and ground state.", "The gap of a halide in r²SCAN is typically 25 to 35% too narrow, by our tests."], "caution": "The crystal's structure or ground state is in some doubt; see the notes after the results.", "values": {"bulk_modulus_GPa": 54.9, "shear_modulus_GPa": 26.3, "young_modulus_GPa": 68.0, "poisson_ratio": 0.29, "elastically_stable": true, "elastic_constants_GPa": {"C11": 95.4, "C12": 36.3, "C13": 34.3, "C33": 94.0, "C44": 22.4, "C14": 4.1, "C15": 0.7}, "density_g_per_cm3": 3.5, "hydrostatic_bulk_modulus_GPa": 54.9, "bulk_modulus_bounds_GPa": [54.9, 54.9], "shear_modulus_bounds_GPa": [25.7, 26.9], "universal_anisotropy_index": 0.22, "bulk_over_shear_modulus": 2.09, "young_moduli_along_x_y_z_GPa": [74.8, 74.8, 76.1], "linear_compressibilities_along_x_y_z_per_TPa": [5.95, 5.95, 6.29], "longitudinal_sound_speed_km_per_s": 5.07, "transverse_sound_speed_km_per_s": 2.74, "mean_sound_speed_km_per_s": 3.06, "debye_temperature_K": 361, "minimum_lattice_thermal_conductivity_W_per_m_K": 0.92}, "measured": ["Measured on KYF4 (phase not stated): density 3.6 g/cm³."], "structure": {"cell": {"a": 8.137, "c": 10.139}, "sites": [["K", "3a", -0.0011, 0.1665, 0], ["K", "3a", 0.5002, 0.1535, 0.9708], ["Y", "3a", 0.1534, 0.4966, 0.6439], ["Y", "3a", 0.3404, 0.3083, 0.3141], ["F", "3a", 0.0086, 0.6164, 0.7617], ["F", "3a", 0.0465, 0.1849, 0.2573], ["F", "3a", 0.0824, 0.7341, 0.1896], ["F", "3a", 0.136, 0.6428, 0.4587], ["F", "3a", 0.2165, 0.6179, 0.9741], ["F", "3a", 0.2279, 0.0172, 0.4113], ["F", "3a", 0.4595, 0.1396, 0.2243], ["F", "3a", 0.5301, 0.1594, 0.7165]], "relaxed_in": "r²SCAN", "starting_structure": "a calculated one from the Materials Cloud three-dimensional crystals database, as copied in the data set Massive Atomic Diversity"}, "ground_state": {"method": "r²SCAN", "program": "dft", "energy_above_hull_meV_per_atom": 14, "magnetic_order": "none"}, "notes_on_the_results": {"notes": ["The remaining notes are on the crystal's structure and ground state.", "The crystal lies 14 meV per atom above another structure of this formula, one built by analogy with a form of KGdF₄, in space group Pnma."]}, "run_times": {"this_property": ["r²SCAN relaxation in a fixed cell for the elastic constants, 5 runs (36 atoms, 36 k-points): from 17 s (1 step) to 68 s (5 steps) on 16 vCPUs (AMD EPYC), summing to 4.3 min."]}}